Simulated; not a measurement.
{"material": "amorphous Zn₀.₉Ga₀.₁O₁.₀₅ on 4H-SiC", "family": "amorphous insulators on GaN and silicon carbide", "design": {"channel": "4H-SiC", "host": "Zn", "guest": "Ga", "share": 0.1, "nitrogen": 0}, "what": "one periodic stack of amorphous Zn₀.₉Ga₀.₁O₁.₀₅ and 4H-SiC(0001), with two interfaces", "formula": "Ga6Zn57C120H24O78Si120", "method": "Quenched from the melt with the learned potential PET-MAD, and partly relaxed in r²SCAN with the channel's inner planes held. The barriers use this stack's line-up, HSE06 edges for the channel, and dielectric-dependent PBE0 edges for the vibrating glass. The channel is two mirrored halves, whose backs are capped with hydrogen and face each other across a gap.", "check_against_measurements": {"summary": "Barriers for holes were compared with 18 photoemission values from three groups, mostly of simple oxides on GaN. A change of insulator within one group's values was 0.63 eV off, against 1.03 eV for predicting no change, but among the metal oxides alone it was hardly better than predicting no change. Barriers for electrons failed the same check (1.6 eV off, no better than no change), and oxynitrides, the interface's own dipole and the other properties are unchecked.", "properties": {"barrier for holes": {"bar": "missed, with an error in a change of 0.63 eV, where 0.5 was allowed and predicting no change gives 1.03", "least_change_taken_as_resolved": "0.65 eV"}}, "failed": {"barrier for electrons": "an error in a change of 1.63 eV, against a bar of 0.50 and 1.60 for predicting no change"}}, "known_limit": "Against 12 measured cases on GaN and SiC, ten of this method's conduction edges were within about 0.8 eV, as often high as low. MgO's was about 3 eV too low, and that of an oxide of Al and Ti 1.5 eV too high. So a change in the barrier for electrons between insulators was no better than predicting none.", "caveats": ["By our own rule, a cell is partly crystallised if its cations' strongest Bragg peak is over half a perfect crystal's. Glassy ones have 0.15 to 0.4 of it, and some lie between.", "The hybrid's gaps of these glasses can miss those of real films by about 2 eV either way. Silica's is 9.9 eV against a measured 8.9 (Afanas'ev and Stesmans, 2000), and MgO's barriers on GaN are 2.3 eV for holes and 0.1 for electrons, against a measured 1.2 and 2.8 (Supardan and colleagues, 2019)."], "quench_ps": 14.1, "partly_crystallised": false, "strongest_bragg_peak_of_the_cations": 0.319, "barriers_ev": {"electrons": -2.228, "holes": 2.075}, "r2scan_gap_at_one_k_point_ev": 0.524, "largest_force_left_ev_angstrom": 0.054, "structure_from_learned_potential": {"lattice_angstrom": [[9.228, 5.328, 0.0], [-9.228, 5.328, 0.0], [0.0, 0.0, 47.98]], "sites_fractional": [["Si", 0.001, 0.5058, 0.5721], ["Si", 0.1684, 0.8379, 0.5706], ["Si", 0.0004, 0.008, 0.5708], ["Si", 0.1693, 0.3388, 0.5726], ["Si", 0.3356, 0.6703, 0.5708], ["Si", 0.3342, 0.1689, 0.5709], ["Si", 0.5006, 0.5012, 0.5716], ["Si", 0.6669, 0.8375, 0.5709], ["Si", 0.5005, 0.0052, 0.5713], ["Si", 0.6665, 0.3371, 0.5715], ["Si", 0.8354, 0.6716, 0.5711], ["Si", 0.8323, 0.1693, 0.5722], ["C", 0.1678, 0.6704, 0.5581], ["C", 0.3338, 0.0029, 0.5577], ["C", 0.1685, 0.1718, 0.5583], ["C", 0.3352, 0.5033, 0.5583], ["C", 0.501, 0.8381, 0.5581], ["C", 0.5, 0.3355, 0.558], ["C", 0.6671, 0.6694, 0.5585], ["C", 0.8331, 0.0039, 0.5578], ["C", 0.6673, 0.1708, 0.5583], ["C", 0.8339, 0.5038, 0.5584], ["C", 0.0014, 0.8388, 0.5584], ["C", 0.0006, 0.3371, 0.5594], ["Si", 0.1667, 0.667, 0.5188], ["Si", 0.3335, 0.0004, 0.5186], ["Si", 0.167, 0.1678, 0.5189], ["Si", 0.3335, 0.5002, 0.5189], ["Si", 0.5002, 0.8343, 0.5188], ["Si", 0.4999, 0.3337, 0.5188], ["Si", 0.6665, 0.6669, 0.5189], ["Si", 0.8332, 0.0008, 0.5187], ["Si", 0.6669, 0.1674, 0.519], ["Si", 0.8333, 0.5004, 0.519], ["Si", 0.0001, 0.8342, 0.5188], ["Si", 0.0001, 0.334, 0.5195], ["C", 0.1667, 0.5, 0.5057], ["C", 0.3333, 0.8333, 0.5057], ["C", 0.1667, 1.0, 0.5057], ["C", 0.3333, 0.3333, 0.5057], ["C", 0.5, 0.6667, 0.5057], ["C", 0.5, 0.1667, 0.5057], ["C", 0.6667, 0.5, 0.5057], ["C", 0.8333, 0.8333, 0.5057], ["C", 0.6667, 1.0, 0.5057], ["C", 0.8333, 0.3333, 0.5057], ["C", 0.0, 0.6667, 0.5057], ["C", 0.0, 0.1667, 0.5057], ["Si", 0.1667, 0.5, 0.4662], ["Si", 0.3333, 0.8333, 0.4662], ["Si", 0.1667, 1.0, 0.4662], ["Si", 0.3333, 0.3333, 0.4662], ["Si", 0.5, 0.6667, 0.4662], ["Si", 0.5, 0.1667, 0.4662], ["Si", 0.6667, 0.5, 0.4662], ["Si", 0.8333, 0.8333, 0.4662], ["Si", 0.6667, 1.0, 0.4662], ["Si", 0.8333, 0.3333, 0.4662], ["Si", 0.0, 0.6667, 0.4662], ["Si", 0.0, 0.1667, 0.4662], ["C", 0.1667, 0.6667, 0.4531], ["C", 0.3333, 0.0, 0.4531], ["C", 0.1667, 0.1667, 0.4531], ["C", 0.3333, 0.5, 0.4531], ["C", 0.5, 0.8333, 0.4531], ["C", 0.5, 0.3333, 0.4531], ["C", 0.6667, 0.6667, 0.4531], ["C", 0.8333, 0.0, 0.4531], ["C", 0.6667, 0.1667, 0.4531], ["C", 0.8333, 0.5, 0.4531], ["C", 0.0, 0.8333, 0.4531], ["C", 0.0, 0.3333, 0.4531], ["Si", 0.1667, 0.6667, 0.4137], ["Si", 0.3333, 0.0, 0.4137], ["Si", 0.1667, 0.1667, 0.4137], ["Si", 0.3333, 0.5, 0.4137], ["Si", 0.5, 0.8333, 0.4137], ["Si", 0.5, 0.3333, 0.4137], ["Si", 0.6667, 0.6667, 0.4137], ["Si", 0.8333, 0.0, 0.4137], ["Si", 0.6667, 0.1667, 0.4137], ["Si", 0.8333, 0.5, 0.4137], ["Si", 0.0, 0.8333, 0.4137], ["Si", 0.0, 0.3333, 0.4137], ["C", 1.0, 0.5, 0.4007], ["C", 0.1667, 0.8333, 0.4007], ["C", 0.0, 0.0, 0.4007], ["C", 0.1667, 0.3333, 0.4007], ["C", 0.3333, 0.6667, 0.4007], ["C", 0.3333, 0.1667, 0.4007], ["C", 0.5, 0.5, 0.4007], ["C", 0.6667, 0.8333, 0.4007], ["C", 0.5, 1.0, 0.4007], ["C", 0.6667, 0.3333, 0.4007], ["C", 0.8333, 0.6667, 0.4007], ["C", 0.8333, 0.1667, 0.4007], ["Si", 1.0, 0.5, 0.3612], ["Si", 0.1667, 0.8333, 0.3612], ["Si", 0.0, 0.0, 0.3612], ["Si", 0.1667, 0.3333, 0.3612], ["Si", 0.3333, 0.6667, 0.3612], ["Si", 0.3333, 0.1667, 0.3612], ["Si", 0.5, 0.5, 0.3612], ["Si", 0.6667, 0.8333, 0.3612], ["Si", 0.5, 1.0, 0.3612], ["Si", 0.6667, 0.3333, 0.3612], ["Si", 0.8333, 0.6667, 0.3612], ["Si", 0.8333, 0.1667, 0.3612], ["C", 0.1667, 0.6667, 0.3481], ["C", 0.3333, 0.0, 0.3481], ["C", 0.1667, 0.1667, 0.3481], ["C", 0.3333, 0.5, 0.3481], ["C", 0.5, 0.8333, 0.3481], ["C", 0.5, 0.3333, 0.3481], ["C", 0.6667, 0.6667, 0.3481], ["C", 0.8333, 0.0, 0.3481], ["C", 0.6667, 0.1667, 0.3481], ["C", 0.8333, 0.5, 0.3481], ["C", 0.0, 0.8333, 0.3481], ["C", 0.0, 0.3333, 0.3481], ["H", 0.1667, 0.6667, 0.3258], ["H", 0.3333, 0.0, 0.3258], ["H", 0.1667, 0.1667, 0.3258], ["H", 0.3333, 0.5, 0.3258], ["H", 0.5, 0.8333, 0.3258], ["H", 0.5, 0.3333, 0.3258], ["H", 0.6667, 0.6667, 0.3258], ["H", 0.8333, 0.0, 0.3258], ["H", 0.6667, 0.1667, 0.3258], ["H", 0.8333, 0.5, 0.3258], ["H", 0.0, 0.8333, 0.3258], ["H", 0.0, 0.3333, 0.3258], ["Si", 0.0041, 0.5046, 0.0004], ["Si", 0.1688, 0.8349, 0.9995], ["Si", 0.0036, 0.0036, 0.999], ["Si", 0.1687, 0.3372, 0.9984], ["Si", 0.3419, 0.6709, 0.9984], ["Si", 0.3343, 0.1692, 0.9991], ["Si", 0.5006, 0.5007, 1.0], ["Si", 0.6696, 0.8361, 0.9996], ["Si", 0.5007, 0.003, 0.0008], ["Si", 0.6708, 0.3348, 0.9998], ["Si", 0.8311, 0.6665, 0.9996], ["Si", 0.8358, 0.1721, 0.9985], ["C", 0.1726, 0.6706, 0.0124], ["C", 0.3327, 0.002, 0.0128], ["C", 0.1688, 0.1696, 0.0125], ["C", 0.3352, 0.5023, 0.0126], ["C", 0.5037, 0.8367, 0.013], ["C", 0.5019, 0.3337, 0.0126], ["C", 0.6668, 0.6683, 0.0131], ["C", 0.8367, 0.0044, 0.0119], ["C", 0.6692, 0.1686, 0.0133], ["C", 0.8354, 0.5026, 0.0131], ["C", 0.0008, 0.8341, 0.0122], ["C", 0.0014, 0.336, 0.0126], ["Si", 0.1681, 0.6674, 0.0521], ["Si", 0.3329, 0.0004, 0.0523], ["Si", 0.1671, 0.1673, 0.052], ["Si", 0.3334, 0.5004, 0.052], ["Si", 0.5005, 0.8335, 0.0523], ["Si", 0.5001, 0.3331, 0.0522], ["Si", 0.6665, 0.667, 0.0523], ["Si", 0.834, 0.0011, 0.0518], ["Si", 0.6675, 0.1671, 0.0524], ["Si", 0.8335, 0.5004, 0.0523], ["Si", 0.0002, 0.8334, 0.052], ["Si", 0.0, 0.3334, 0.052], ["C", 0.1667, 0.5, 0.0655], ["C", 0.3333, 0.8333, 0.0655], ["C", 0.1667, 1.0, 0.0655], ["C", 0.3333, 0.3333, 0.0655], ["C", 0.5, 0.6667, 0.0655], ["C", 0.5, 0.1667, 0.0655], ["C", 0.6667, 0.5, 0.0655], ["C", 0.8333, 0.8333, 0.0655], ["C", 0.6667, 1.0, 0.0655], ["C", 0.8333, 0.3333, 0.0655], ["C", 0.0, 0.6667, 0.0655], ["C", 0.0, 0.1667, 0.0655], ["Si", 0.1667, 0.5, 0.105], ["Si", 0.3333, 0.8333, 0.105], ["Si", 0.1667, 1.0, 0.105], ["Si", 0.3333, 0.3333, 0.105], ["Si", 0.5, 0.6667, 0.105], ["Si", 0.5, 0.1667, 0.105], ["Si", 0.6667, 0.5, 0.105], ["Si", 0.8333, 0.8333, 0.105], ["Si", 0.6667, 1.0, 0.105], ["Si", 0.8333, 0.3333, 0.105], ["Si", 0.0, 0.6667, 0.105], ["Si", 0.0, 0.1667, 0.105], ["C", 0.1667, 0.6667, 0.1181], ["C", 0.3333, 0.0, 0.1181], ["C", 0.1667, 0.1667, 0.1181], ["C", 0.3333, 0.5, 0.1181], ["C", 0.5, 0.8333, 0.1181], ["C", 0.5, 0.3333, 0.1181], ["C", 0.6667, 0.6667, 0.1181], ["C", 0.8333, 0.0, 0.1181], ["C", 0.6667, 0.1667, 0.1181], ["C", 0.8333, 0.5, 0.1181], ["C", 0.0, 0.8333, 0.1181], ["C", 0.0, 0.3333, 0.1181], ["Si", 0.1667, 0.6667, 0.1574], ["Si", 0.3333, 0.0, 0.1574], ["Si", 0.1667, 0.1667, 0.1574], ["Si", 0.3333, 0.5, 0.1574], ["Si", 0.5, 0.8333, 0.1574], ["Si", 0.5, 0.3333, 0.1574], ["Si", 0.6667, 0.6667, 0.1574], ["Si", 0.8333, 0.0, 0.1574], ["Si", 0.6667, 0.1667, 0.1574], ["Si", 0.8333, 0.5, 0.1574], ["Si", 0.0, 0.8333, 0.1574], ["Si", 0.0, 0.3333, 0.1574], ["C", 1.0, 0.5, 0.1704], ["C", 0.1667, 0.8333, 0.1704], ["C", 0.0, 0.0, 0.1704], ["C", 0.1667, 0.3333, 0.1704], ["C", 0.3333, 0.6667, 0.1704], ["C", 0.3333, 0.1667, 0.1704], ["C", 0.5, 0.5, 0.1704], ["C", 0.6667, 0.8333, 0.1704], ["C", 0.5, 1.0, 0.1704], ["C", 0.6667, 0.3333, 0.1704], ["C", 0.8333, 0.6667, 0.1704], ["C", 0.8333, 0.1667, 0.1704], ["Si", 1.0, 0.5, 0.2099], ["Si", 0.1667, 0.8333, 0.2099], ["Si", 0.0, 0.0, 0.2099], ["Si", 0.1667, 0.3333, 0.2099], ["Si", 0.3333, 0.6667, 0.2099], ["Si", 0.3333, 0.1667, 0.2099], ["Si", 0.5, 0.5, 0.2099], ["Si", 0.6667, 0.8333, 0.2099], ["Si", 0.5, 1.0, 0.2099], ["Si", 0.6667, 0.3333, 0.2099], ["Si", 0.8333, 0.6667, 0.2099], ["Si", 0.8333, 0.1667, 0.2099], ["C", 0.1667, 0.6667, 0.2231], ["C", 0.3333, 0.0, 0.2231], ["C", 0.1667, 0.1667, 0.2231], ["C", 0.3333, 0.5, 0.2231], ["C", 0.5, 0.8333, 0.2231], ["C", 0.5, 0.3333, 0.2231], ["C", 0.6667, 0.6667, 0.2231], ["C", 0.8333, 0.0, 0.2231], ["C", 0.6667, 0.1667, 0.2231], ["C", 0.8333, 0.5, 0.2231], ["C", 0.0, 0.8333, 0.2231], ["C", 0.0, 0.3333, 0.2231], ["H", 0.1667, 0.6667, 0.2454], ["H", 0.3333, 0.0, 0.2454], ["H", 0.1667, 0.1667, 0.2454], ["H", 0.3333, 0.5, 0.2454], ["H", 0.5, 0.8333, 0.2454], ["H", 0.5, 0.3333, 0.2454], ["H", 0.6667, 0.6667, 0.2454], ["H", 0.8333, 0.0, 0.2454], ["H", 0.6667, 0.1667, 0.2454], ["H", 0.8333, 0.5, 0.2454], ["H", 0.0, 0.8333, 0.2454], ["H", 0.0, 0.3333, 0.2454], ["O", 0.5802, 0.659, 0.908], ["Zn", 0.8313, 0.5042, 0.6269], ["Zn", 0.8096, 0.5595, 0.8319], ["Zn", 0.4829, 0.6788, 0.687], ["O", 0.9501, 0.7691, 0.7033], ["O", 0.219, 0.3902, 0.7254], ["Ga", 0.3343, 0.0144, 0.6294], ["Zn", 0.1822, 0.6829, 0.6254], ["O", 0.2568, 0.8886, 0.6995], ["O", 0.5165, 0.6333, 0.8379], ["O", 0.7399, 0.5687, 0.8675], ["O", 0.8216, 0.3606, 0.6553], ["O", 0.6653, 0.0231, 0.6578], ["O", 0.8414, 0.6796, 0.6057], ["O", 0.0077, 0.5132, 0.9664], ["Zn", 0.8514, 0.3647, 0.9444], ["Zn", 0.4829, 0.0211, 0.6793], ["O", 0.5522, 0.3597, 0.9088], ["Ga", 0.5867, 0.2841, 0.7361], ["Zn", 0.3469, 0.8653, 0.8861], ["O", 0.8211, 0.1587, 0.6062], ["Zn", 0.5188, 0.3425, 0.9475], ["Zn", 0.3312, 0.9937, 0.7338], ["O", 0.3206, 0.3432, 0.6558], ["Zn", 0.8642, 0.2826, 0.8438], ["O", 0.021, 0.2204, 0.6637], ["O", 0.1194, 0.0485, 0.8449], ["O", 0.6783, 0.3372, 0.9657], ["O", 0.4098, 0.2545, 0.7474], ["O", 0.8573, 0.1536, 0.7196], ["O", 0.3528, 0.8742, 0.6506], ["O", 0.6552, 0.5047, 0.7999], ["O", 0.0425, 0.1158, 0.7739], ["O", 0.6871, 0.255, 0.7648], ["O", 0.152, 0.1601, 0.904], ["Zn", 0.1746, 0.6505, 0.9469], ["O", 0.169, 0.0102, 0.6477], ["Ga", 0.1517, 0.5139, 0.7406], ["Zn", 0.3292, 0.5056, 0.6317], ["Zn", 0.1077, 0.7443, 0.7773], ["O", 0.5039, 0.4976, 0.606], ["Zn", 0.35, 0.0051, 0.9442], ["Zn", 0.1965, 0.2708, 0.6889], ["Zn", 0.9284, 0.0362, 0.8428], ["O", 0.3508, 0.6777, 0.9643], ["Zn", 0.841, 0.9762, 0.7833], ["O", 0.1853, 0.9436, 0.7613], ["O", 0.8245, 0.3908, 0.8171], ["Zn", 0.888, 0.4085, 0.7783], ["Zn", 0.9981, 0.8597, 0.6265], ["O", 0.4975, 0.0069, 0.967], ["Zn", 0.6822, 0.1867, 0.6307], ["O", 0.495, 0.0104, 0.6056], ["O", 0.17, 0.8355, 0.9642], ["O", 0.6581, 0.7177, 0.7057], ["Zn", 0.6615, 0.6705, 0.6284], ["O", 0.2482, 0.6896, 0.9099], ["Zn", 0.0862, 0.8573, 0.8369], ["Zn", 0.1228, 0.9615, 0.8908], ["Zn", 0.1455, 0.1853, 0.6333], ["O", 0.013, 0.0034, 0.9647], ["Zn", 0.9898, 0.8274, 0.9474], ["O", 0.5539, 0.9313, 0.9155], ["O", 0.4997, 0.6103, 0.762], ["O", 0.3374, 0.1636, 0.6053], ["Zn", 0.0387, 0.6478, 0.896], ["O", 0.3234, 0.0239, 0.9053], ["Zn", 0.3681, 0.2219, 0.8961], ["Zn", 0.6184, 0.3054, 0.8002], ["Zn", 0.1037, 0.2968, 0.7993], ["O", 0.0404, 0.373, 0.7678], ["Zn", 0.1254, 0.9529, 0.6855], ["Zn", 0.0171, 0.9207, 0.737], ["Zn", 0.2453, 0.1427, 0.7752], ["Zn", 0.4262, 0.7686, 0.7539], ["O", 0.997, 0.0191, 0.6051], ["O", 0.904, 0.4554, 0.908], ["Ga", 0.6594, 0.7532, 0.7426], ["O", 0.3706, 0.7074, 0.7126], ["O", 0.3372, 0.6715, 0.6049], ["Zn", 0.6734, 0.0137, 0.8842], ["Zn", 0.034, 0.2034, 0.7381], ["Zn", 0.663, 0.0047, 0.9485], ["Zn", 0.0119, 0.3984, 0.6631], ["Zn", 0.4689, 0.3299, 0.6318], ["Zn", 0.5292, 0.532, 0.8719], ["Zn", 0.4436, 0.7209, 0.9234], ["O", 0.8443, 0.8573, 0.6521], ["O", 0.6652, 0.3416, 0.6057], ["O", 0.2348, 0.6764, 0.7643], ["O", 0.1805, 0.3446, 0.6064], ["Zn", 0.3133, 0.2186, 0.8313], ["O", 0.6975, 0.4311, 0.7127], ["Zn", 0.1393, 0.181, 0.9435], ["O", 0.4959, 0.9138, 0.8568], ["O", 0.9769, 0.7263, 0.8093], ["O", 0.305, 0.331, 0.7972], ["O", 0.1809, 0.5847, 0.6593], ["Zn", 0.9018, 0.5763, 0.7196], ["O", 0.1134, 0.0886, 0.7119], ["O", 0.8228, 0.67, 0.9653], ["Ga", 0.7927, 0.7225, 0.6806], ["O", 0.1669, 0.3367, 0.965], ["Zn", 0.4856, 0.5286, 0.8047], ["Zn", 0.8143, 0.6537, 0.7803], ["O", 0.6282, 0.9033, 0.7548], ["Zn", 0.7232, 0.3934, 0.8895], ["O", 0.5063, 0.4983, 0.9659], ["O", 0.0042, 0.5254, 0.606], ["Zn", 0.3821, 0.4184, 0.7481], ["O", 0.8281, 0.1782, 0.9639], ["O", 0.0341, 0.2665, 0.8397], ["O", 0.147, 0.8017, 0.8688], ["O", 0.3566, 0.339, 0.8642], ["Zn", 0.6629, 0.367, 0.6749], ["O", 0.7173, 0.5596, 0.6572], ["Zn", 0.6543, 0.6645, 0.9457], ["Zn", 0.7798, 0.7563, 0.8897], ["O", 0.9262, 0.5876, 0.7595], ["O", 0.9595, 0.7946, 0.9084], ["Zn", 0.5289, 0.0944, 0.8447], ["O", 0.528, 0.0988, 0.7189], ["O", 0.7035, 0.2076, 0.8686], ["O", 0.3375, 0.1707, 0.9641], ["O", 0.67, 0.8366, 0.9653], ["O", 0.4491, 0.1617, 0.8183], ["Zn", 0.5037, 0.8452, 0.6313], ["Zn", 0.8187, 0.0017, 0.6289], ["Ga", 0.2233, 0.7045, 0.6908], ["O", 0.1717, 0.8449, 0.6054], ["O", 0.065, 0.5494, 0.7103], ["O", 0.7695, 0.992, 0.817], ["Zn", 0.6915, 0.0973, 0.7416], ["O", 0.7849, 0.923, 0.8711], ["O", 0.5059, 0.1876, 0.6538], ["Zn", 0.1501, 0.2663, 0.8714], ["Zn", 0.8307, 0.1076, 0.6819], ["Zn", 0.6134, 0.8353, 0.8391], ["O", 0.5, 0.6739, 0.6492], ["O", 0.6644, 0.8381, 0.6051], ["O", 0.8376, 0.8206, 0.7594]]}, "structure_after_r2scan": {"lattice_angstrom": [[9.228, 5.328, 0.0], [-9.228, 5.328, 0.0], [0.0, 0.0, 47.98]], "sites_fractional": [["Si", 0.9999, 0.5028, 0.5721], ["Si", 0.1673, 0.8335, 0.5708], ["Si", 0.9985, 0.0035, 0.571], ["Si", 0.1671, 0.3348, 0.5726], ["Si", 0.3337, 0.6664, 0.5709], ["Si", 0.3314, 0.1642, 0.571], ["Si", 0.4977, 0.4966, 0.5714], ["Si", 0.665, 0.833, 0.5709], ["Si", 0.4993, 0.0017, 0.5711], ["Si", 0.6639, 0.3334, 0.5713], ["Si", 0.8337, 0.6685, 0.5715], ["Si", 0.8315, 0.1671, 0.5718], ["C", 0.1667, 0.667, 0.5582], ["C", 0.3324, 0.9995, 0.5578], ["C", 0.1662, 0.1679, 0.5586], ["C", 0.3331, 0.4997, 0.5584], ["C", 0.4997, 0.8345, 0.5583], ["C", 0.4974, 0.3314, 0.5581], ["C", 0.6655, 0.6656, 0.5587], ["C", 0.8317, 0.0004, 0.5581], ["C", 0.6661, 0.168, 0.5583], ["C", 0.8322, 0.501, 0.5587], ["C", 0.0001, 0.8354, 0.5588], ["C", 0.9998, 0.3347, 0.5594], ["Si", 0.1666, 0.6665, 0.5188], ["Si", 0.3332, 0.9998, 0.5186], ["Si", 0.1666, 0.1671, 0.519], ["Si", 0.333, 0.4996, 0.5189], ["Si", 0.5, 0.8336, 0.5188], ["Si", 0.4993, 0.3328, 0.5187], ["Si", 0.6663, 0.6662, 0.5189], ["Si", 0.833, 0.0001, 0.5188], ["Si", 0.6666, 0.1669, 0.5189], ["Si", 0.833, 0.5, 0.519], ["Si", 0.9999, 0.8336, 0.5189], ["Si", 0.0, 0.3337, 0.5194], ["C", 0.1667, 0.5, 0.5057], ["C", 0.3333, 0.8333, 0.5057], ["C", 0.1667, 1.0, 0.5057], ["C", 0.3333, 0.3333, 0.5057], ["C", 0.5, 0.6667, 0.5057], ["C", 0.5, 0.1667, 0.5057], ["C", 0.6667, 0.5, 0.5057], ["C", 0.8333, 0.8333, 0.5057], ["C", 0.6667, 1.0, 0.5057], ["C", 0.8333, 0.3333, 0.5057], ["C", 0.0, 0.6667, 0.5057], ["C", 0.0, 0.1667, 0.5057], ["Si", 0.1667, 0.5, 0.4662], ["Si", 0.3333, 0.8333, 0.4662], ["Si", 0.1667, 1.0, 0.4662], ["Si", 0.3333, 0.3333, 0.4662], ["Si", 0.5, 0.6667, 0.4662], ["Si", 0.5, 0.1667, 0.4662], ["Si", 0.6667, 0.5, 0.4662], ["Si", 0.8333, 0.8333, 0.4662], ["Si", 0.6667, 1.0, 0.4662], ["Si", 0.8333, 0.3333, 0.4662], ["Si", 0.0, 0.6667, 0.4662], ["Si", 0.0, 0.1667, 0.4662], ["C", 0.1667, 0.6667, 0.4531], ["C", 0.3333, 0.0, 0.4531], ["C", 0.1667, 0.1667, 0.4531], ["C", 0.3333, 0.5, 0.4531], ["C", 0.5, 0.8333, 0.4531], ["C", 0.5, 0.3333, 0.4531], ["C", 0.6667, 0.6667, 0.4531], ["C", 0.8333, 0.0, 0.4531], ["C", 0.6667, 0.1667, 0.4531], ["C", 0.8333, 0.5, 0.4531], ["C", 0.0, 0.8333, 0.4531], ["C", 0.0, 0.3333, 0.4531], ["Si", 0.1667, 0.6667, 0.4137], ["Si", 0.3333, 0.0, 0.4137], ["Si", 0.1667, 0.1667, 0.4137], ["Si", 0.3333, 0.5, 0.4137], ["Si", 0.5, 0.8333, 0.4137], ["Si", 0.5, 0.3333, 0.4137], ["Si", 0.6667, 0.6667, 0.4137], ["Si", 0.8333, 0.0, 0.4137], ["Si", 0.6667, 0.1667, 0.4137], ["Si", 0.8333, 0.5, 0.4137], ["Si", 0.0, 0.8333, 0.4137], ["Si", 0.0, 0.3333, 0.4137], ["C", 1.0, 0.5, 0.4007], ["C", 0.1667, 0.8333, 0.4007], ["C", 0.0, 0.0, 0.4007], ["C", 0.1667, 0.3333, 0.4007], ["C", 0.3333, 0.6667, 0.4007], ["C", 0.3333, 0.1667, 0.4007], ["C", 0.5, 0.5, 0.4007], ["C", 0.6667, 0.8333, 0.4007], ["C", 0.5, 1.0, 0.4007], ["C", 0.6667, 0.3333, 0.4007], ["C", 0.8333, 0.6667, 0.4007], ["C", 0.8333, 0.1667, 0.4007], ["Si", 1.0, 0.5, 0.3612], ["Si", 0.1667, 0.8333, 0.3612], ["Si", 0.0, 0.0, 0.3612], ["Si", 0.1667, 0.3333, 0.3612], ["Si", 0.3333, 0.6667, 0.3612], ["Si", 0.3333, 0.1667, 0.3612], ["Si", 0.5, 0.5, 0.3612], ["Si", 0.6667, 0.8333, 0.3612], ["Si", 0.5, 1.0, 0.3612], ["Si", 0.6667, 0.3333, 0.3612], ["Si", 0.8333, 0.6667, 0.3612], ["Si", 0.8333, 0.1667, 0.3612], ["C", 0.1667, 0.6667, 0.3481], ["C", 0.3333, 0.0, 0.3481], ["C", 0.1667, 0.1667, 0.3481], ["C", 0.3333, 0.5, 0.3481], ["C", 0.5, 0.8333, 0.3481], ["C", 0.5, 0.3333, 0.3481], ["C", 0.6667, 0.6667, 0.3481], ["C", 0.8333, 0.0, 0.3481], ["C", 0.6667, 0.1667, 0.3481], ["C", 0.8333, 0.5, 0.3481], ["C", 0.0, 0.8333, 0.3481], ["C", 0.0, 0.3333, 0.3481], ["H", 0.1667, 0.6667, 0.3258], ["H", 0.3333, 0.0, 0.3258], ["H", 0.1667, 0.1667, 0.3258], ["H", 0.3333, 0.5, 0.3258], ["H", 0.5, 0.8333, 0.3258], ["H", 0.5, 0.3333, 0.3258], ["H", 0.6667, 0.6667, 0.3258], ["H", 0.8333, 0.0, 0.3258], ["H", 0.6667, 0.1667, 0.3258], ["H", 0.8333, 0.5, 0.3258], ["H", 0.0, 0.8333, 0.3258], ["H", 0.0, 0.3333, 0.3258], ["Si", 0.0013, 0.5007, 0.0006], ["Si", 0.167, 0.8313, 0.9999], ["Si", 0.0015, 0.9994, 0.9992], ["Si", 0.1666, 0.3336, 0.9983], ["Si", 0.3402, 0.6674, 0.9991], ["Si", 0.3326, 0.1658, 0.9991], ["Si", 0.4986, 0.4971, 0.0001], ["Si", 0.6678, 0.8322, 0.0], ["Si", 0.4996, 0.0005, 0.0008], ["Si", 0.669, 0.332, 0.9999], ["Si", 0.83, 0.6634, 0.0001], ["Si", 0.8335, 0.1673, 0.9989], ["C", 0.1706, 0.6671, 0.0125], ["C", 0.3315, 0.9993, 0.0127], ["C", 0.1671, 0.1665, 0.0123], ["C", 0.3334, 0.4989, 0.0126], ["C", 0.5024, 0.8344, 0.0131], ["C", 0.5002, 0.3308, 0.0125], ["C", 0.6652, 0.6649, 0.0132], ["C", 0.8352, 0.0007, 0.012], ["C", 0.6677, 0.166, 0.0133], ["C", 0.8337, 0.4996, 0.0132], ["C", 0.9996, 0.8313, 0.0124], ["C", 0.9999, 0.3328, 0.0125], ["Si", 0.1677, 0.6668, 0.0522], ["Si", 0.3326, 0.9999, 0.0523], ["Si", 0.1668, 0.1668, 0.0519], ["Si", 0.3331, 0.4997, 0.052], ["Si", 0.5004, 0.8332, 0.0523], ["Si", 0.4997, 0.3325, 0.0522], ["Si", 0.6661, 0.6663, 0.0524], ["Si", 0.8337, 0.0005, 0.0519], ["Si", 0.6672, 0.1667, 0.0524], ["Si", 0.8331, 0.4997, 0.0524], ["Si", 0.9999, 0.8329, 0.0521], ["Si", 0.9998, 0.3328, 0.052], ["C", 0.1667, 0.5, 0.0655], ["C", 0.3333, 0.8333, 0.0655], ["C", 0.1667, 1.0, 0.0655], ["C", 0.3333, 0.3333, 0.0655], ["C", 0.5, 0.6667, 0.0655], ["C", 0.5, 0.1667, 0.0655], ["C", 0.6667, 0.5, 0.0655], ["C", 0.8333, 0.8333, 0.0655], ["C", 0.6667, 1.0, 0.0655], ["C", 0.8333, 0.3333, 0.0655], ["C", 0.0, 0.6667, 0.0655], ["C", 0.0, 0.1667, 0.0655], ["Si", 0.1667, 0.5, 0.105], ["Si", 0.3333, 0.8333, 0.105], ["Si", 0.1667, 1.0, 0.105], ["Si", 0.3333, 0.3333, 0.105], ["Si", 0.5, 0.6667, 0.105], ["Si", 0.5, 0.1667, 0.105], ["Si", 0.6667, 0.5, 0.105], ["Si", 0.8333, 0.8333, 0.105], ["Si", 0.6667, 1.0, 0.105], ["Si", 0.8333, 0.3333, 0.105], ["Si", 0.0, 0.6667, 0.105], ["Si", 0.0, 0.1667, 0.105], ["C", 0.1667, 0.6667, 0.1181], ["C", 0.3333, 0.0, 0.1181], ["C", 0.1667, 0.1667, 0.1181], ["C", 0.3333, 0.5, 0.1181], ["C", 0.5, 0.8333, 0.1181], ["C", 0.5, 0.3333, 0.1181], ["C", 0.6667, 0.6667, 0.1181], ["C", 0.8333, 0.0, 0.1181], ["C", 0.6667, 0.1667, 0.1181], ["C", 0.8333, 0.5, 0.1181], ["C", 0.0, 0.8333, 0.1181], ["C", 0.0, 0.3333, 0.1181], ["Si", 0.1667, 0.6667, 0.1574], ["Si", 0.3333, 0.0, 0.1574], ["Si", 0.1667, 0.1667, 0.1574], ["Si", 0.3333, 0.5, 0.1574], ["Si", 0.5, 0.8333, 0.1574], ["Si", 0.5, 0.3333, 0.1574], ["Si", 0.6667, 0.6667, 0.1574], ["Si", 0.8333, 0.0, 0.1574], ["Si", 0.6667, 0.1667, 0.1574], ["Si", 0.8333, 0.5, 0.1574], ["Si", 0.0, 0.8333, 0.1574], ["Si", 0.0, 0.3333, 0.1574], ["C", 1.0, 0.5, 0.1704], ["C", 0.1667, 0.8333, 0.1704], ["C", 0.0, 0.0, 0.1704], ["C", 0.1667, 0.3333, 0.1704], ["C", 0.3333, 0.6667, 0.1704], ["C", 0.3333, 0.1667, 0.1704], ["C", 0.5, 0.5, 0.1704], ["C", 0.6667, 0.8333, 0.1704], ["C", 0.5, 1.0, 0.1704], ["C", 0.6667, 0.3333, 0.1704], ["C", 0.8333, 0.6667, 0.1704], ["C", 0.8333, 0.1667, 0.1704], ["Si", 1.0, 0.5, 0.2099], ["Si", 0.1667, 0.8333, 0.2099], ["Si", 0.0, 0.0, 0.2099], ["Si", 0.1667, 0.3333, 0.2099], ["Si", 0.3333, 0.6667, 0.2099], ["Si", 0.3333, 0.1667, 0.2099], ["Si", 0.5, 0.5, 0.2099], ["Si", 0.6667, 0.8333, 0.2099], ["Si", 0.5, 1.0, 0.2099], ["Si", 0.6667, 0.3333, 0.2099], ["Si", 0.8333, 0.6667, 0.2099], ["Si", 0.8333, 0.1667, 0.2099], ["C", 0.1667, 0.6667, 0.2231], ["C", 0.3333, 0.0, 0.2231], ["C", 0.1667, 0.1667, 0.2231], ["C", 0.3333, 0.5, 0.2231], ["C", 0.5, 0.8333, 0.2231], ["C", 0.5, 0.3333, 0.2231], ["C", 0.6667, 0.6667, 0.2231], ["C", 0.8333, 0.0, 0.2231], ["C", 0.6667, 0.1667, 0.2231], ["C", 0.8333, 0.5, 0.2231], ["C", 0.0, 0.8333, 0.2231], ["C", 0.0, 0.3333, 0.2231], ["H", 0.1667, 0.6667, 0.2454], ["H", 0.3333, 0.0, 0.2454], ["H", 0.1667, 0.1667, 0.2454], ["H", 0.3333, 0.5, 0.2454], ["H", 0.5, 0.8333, 0.2454], ["H", 0.5, 0.3333, 0.2454], ["H", 0.6667, 0.6667, 0.2454], ["H", 0.8333, 0.0, 0.2454], ["H", 0.6667, 0.1667, 0.2454], ["H", 0.8333, 0.5, 0.2454], ["H", 0.0, 0.8333, 0.2454], ["H", 0.0, 0.3333, 0.2454], ["O", 0.5751, 0.6344, 0.9089], ["Zn", 0.8284, 0.4923, 0.6264], ["Zn", 0.7873, 0.5067, 0.8315], ["Zn", 0.4584, 0.6278, 0.6872], ["O", 0.9247, 0.7115, 0.7033], ["O", 0.1994, 0.323, 0.7276], ["Ga", 0.3307, 0.0006, 0.6289], ["Zn", 0.1799, 0.6713, 0.6265], ["O", 0.2113, 0.8077, 0.7005], ["O", 0.5064, 0.5915, 0.8398], ["O", 0.7349, 0.536, 0.8675], ["O", 0.8157, 0.3462, 0.6542], ["O", 0.6686, 0.0033, 0.6564], ["O", 0.8378, 0.6756, 0.6066], ["O", 0.002, 0.5076, 0.9665], ["Zn", 0.8484, 0.3502, 0.9457], ["Zn", 0.4982, 0.001, 0.6762], ["O", 0.5409, 0.3385, 0.9078], ["Ga", 0.5643, 0.2236, 0.7344], ["Zn", 0.3386, 0.8341, 0.8867], ["O", 0.822, 0.1578, 0.6058], ["Zn", 0.5158, 0.3381, 0.9473], ["Zn", 0.3131, 0.9219, 0.7316], ["O", 0.317, 0.3242, 0.6566], ["Zn", 0.8516, 0.241, 0.8435], ["O", 0.0133, 0.1821, 0.6639], ["O", 0.1069, 0.0034, 0.8455], ["O", 0.6748, 0.3328, 0.9656], ["O", 0.3991, 0.2017, 0.7504], ["O", 0.832, 0.0511, 0.72], ["O", 0.35, 0.8602, 0.6501], ["O", 0.6349, 0.4534, 0.8003], ["O", 0.0408, 0.0593, 0.7752], ["O", 0.6663, 0.1942, 0.7629], ["O", 0.1453, 0.1353, 0.9045], ["Zn", 0.1716, 0.6438, 0.9481], ["O", 0.1641, 0.9895, 0.6485], ["Ga", 0.1244, 0.4412, 0.7406], ["Zn", 0.3204, 0.4906, 0.6318], ["Zn", 0.0839, 0.6792, 0.7773], ["O", 0.4974, 0.4883, 0.6059], ["Zn", 0.3435, 0.9946, 0.945], ["Zn", 0.1883, 0.2252, 0.6889], ["Zn", 0.9174, 0.9928, 0.8436], ["O", 0.3484, 0.6725, 0.9649], ["Zn", 0.8453, 0.9164, 0.7855], ["O", 0.1714, 0.8781, 0.76], ["O", 0.8007, 0.3377, 0.816], ["Zn", 0.8631, 0.347, 0.7772], ["Zn", 0.9929, 0.8492, 0.6269], ["O", 0.4965, 0.0041, 0.9669], ["Zn", 0.6764, 0.1738, 0.6294], ["O", 0.4946, 0.0052, 0.6055], ["O", 0.1674, 0.8286, 0.9644], ["O", 0.6352, 0.6725, 0.7062], ["Zn", 0.6523, 0.6555, 0.6277], ["O", 0.2401, 0.663, 0.9108], ["Zn", 0.069, 0.8072, 0.8365], ["Zn", 0.1148, 0.9315, 0.89], ["Zn", 0.1483, 0.1723, 0.6323], ["O", 0.0101, 0.9958, 0.9647], ["Zn", 0.9886, 0.8207, 0.9476], ["O", 0.5459, 0.907, 0.9163], ["O", 0.4848, 0.5586, 0.7634], ["O", 0.3294, 0.1536, 0.6057], ["Zn", 0.0312, 0.6168, 0.8967], ["O", 0.3139, 0.9942, 0.9052], ["Zn", 0.3582, 0.1897, 0.8962], ["Zn", 0.5944, 0.253, 0.7975], ["Zn", 0.0881, 0.2426, 0.7987], ["O", 0.0061, 0.2977, 0.7672], ["Zn", 0.114, 0.9007, 0.684], ["Zn", 0.0028, 0.8557, 0.7354], ["Zn", 0.2338, 0.077, 0.7744], ["Zn", 0.3924, 0.6946, 0.7557], ["O", 0.993, 0.0093, 0.6058], ["O", 0.895, 0.4249, 0.9079], ["Ga", 0.6385, 0.709, 0.7431], ["O", 0.3339, 0.6291, 0.7142], ["O", 0.3354, 0.6652, 0.6051], ["Zn", 0.6628, 0.98, 0.8848], ["Zn", 0.0165, 0.1321, 0.7379], ["Zn", 0.6574, 0.9944, 0.949], ["Zn", 0.992, 0.3503, 0.661], ["Zn", 0.4682, 0.3194, 0.6307], ["Zn", 0.5216, 0.4923, 0.8742], ["Zn", 0.4389, 0.6989, 0.926], ["O", 0.842, 0.8513, 0.6573], ["O", 0.6587, 0.3348, 0.6057], ["O", 0.201, 0.5963, 0.7661], ["O", 0.1755, 0.3355, 0.6068], ["Zn", 0.3, 0.1757, 0.8307], ["O", 0.6724, 0.3778, 0.7125], ["Zn", 0.1407, 0.1735, 0.9442], ["O", 0.4863, 0.8775, 0.8571], ["O", 0.9578, 0.6775, 0.8087], ["O", 0.2925, 0.2911, 0.7969], ["O", 0.1644, 0.5451, 0.658], ["Zn", 0.8783, 0.5181, 0.7188], ["O", 0.1046, 0.0337, 0.7115], ["O", 0.8224, 0.6649, 0.9657], ["Ga", 0.7751, 0.6913, 0.6811], ["O", 0.1645, 0.3314, 0.9647], ["Zn", 0.471, 0.4871, 0.8066], ["Zn", 0.7917, 0.5979, 0.7795], ["O", 0.5868, 0.8428, 0.7549], ["Zn", 0.7138, 0.3617, 0.8902], ["O", 0.5024, 0.4926, 0.9659], ["O", 0.0023, 0.5211, 0.6061], ["Zn", 0.3611, 0.3601, 0.7527], ["O", 0.8242, 0.1683, 0.9642], ["O", 0.0196, 0.2218, 0.8395], ["O", 0.1376, 0.7656, 0.8687], ["O", 0.3472, 0.2989, 0.863], ["Zn", 0.6525, 0.3436, 0.6735], ["O", 0.7037, 0.5372, 0.656], ["Zn", 0.6562, 0.6592, 0.9468], ["Zn", 0.7725, 0.7233, 0.8907], ["O", 0.9004, 0.5279, 0.759], ["O", 0.9543, 0.7695, 0.9088], ["Zn", 0.5188, 0.0571, 0.8442], ["O", 0.5062, 0.0415, 0.7167], ["O", 0.6916, 0.1729, 0.8684], ["O", 0.3339, 0.1644, 0.9638], ["O", 0.6678, 0.8298, 0.9656], ["O", 0.428, 0.11, 0.817], ["Zn", 0.5, 0.8294, 0.6306], ["Zn", 0.8178, 0.9978, 0.6269], ["Ga", 0.1903, 0.6321, 0.6925], ["O", 0.171, 0.8369, 0.6057], ["O", 0.0316, 0.4721, 0.7105], ["O", 0.761, 0.9368, 0.8166], ["Zn", 0.6731, 0.0358, 0.7403], ["O", 0.7745, 0.8898, 0.8721], ["O", 0.4999, 0.1675, 0.653], ["Zn", 0.1415, 0.2286, 0.8706], ["Zn", 0.8318, 0.0211, 0.6809], ["Zn", 0.6018, 0.7937, 0.8408], ["O", 0.4926, 0.6565, 0.6497], ["O", 0.6632, 0.8293, 0.6055], ["O", 0.8193, 0.7679, 0.7587]]}, "definitions": "The barrier for holes is the channel's valence edge less the insulator's, and that for electrons is the insulator's conduction edge less the channel's. By our own rule, the glass's valence edge passes over one filled level for every 20 anions, which in oxides usually puts it 0.2 to 0.7 eV under the highest, and with nitrogen can put it further. Its conduction edge passes over up to as many empty levels that are spread over fewer than ten atoms.", "run_times": ["r²SCAN and HSE06 on the channel's crystal (8 atoms): 8 s on 16 vCPUs (Intel Xeon).", "melt, quench and vibrations of the glass with PET-MAD, 6 runs (131 atoms): 1,532 to 5,170 s each on 4 vCPUs (AMD EPYC, Intel Xeon).", "r²SCAN relaxation of the glass in the DFT code, 6 runs (131 atoms): 187 to 1,003 s each on 16 vCPUs (AMD EPYC, Intel Xeon).", "levels of the glass in the DFT code, once with HSE06 and twice with dielectric-dependent PBE0, 6 runs (131 atoms): 828 to 1,138 s each on 16 vCPUs (Intel Xeon).", "melt and quench of the insulator on the channel with PET-MAD, 10 runs (309 atoms): 700 to 1,623 s each on 16 vCPUs (AMD EPYC, Intel Xeon).", "r²SCAN relaxation of the stack in the DFT code, 10 runs (405 atoms): 390 to 910 s each on 16 vCPUs (AMD EPYC, Intel Xeon)."]}